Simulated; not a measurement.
{"formula": "Sc2Mg2AuCd3", "space_group": "P-4m2", "property": "optical response and colour of a metal", "method": {"name": "r²SCAN", "program": "dft", "known_error": "In our tests on 21 metals, its reflectance near 633 nm missed the measured one by 4 percentage points in the median, but by 19 to 28 in copper, TiN and AuAl₂, and in an earlier test by 38 in VN."}, "notes": ["The spectrum is that of independent particles, without local fields or spin–orbit coupling. The free electrons' damping isn't calculated, but taken as 0.1 eV. The transitions between bands are smeared by 0.1 eV, and their lifetimes, which would smooth peaks and dips, are left out.", "A reflectance is a flat surface's at normal incidence, and the colour is that of its mirror reflection in daylight. They and ε are means over polarisations. The film is free-standing and has that mean ε, and the sunlight is AM1.5G. The sphere is far smaller than the wavelength, and a value for a range is a mean over photon energy. The dip is the lowest clear local minimum from 390 to 750 nm, and its place is only rough.", "The lowest plasmon is taken as the first energy at which ε₁ rises through zero with an ε₂ under 2, or under 5 if that zero is sharp. The strongest peak of energy loss can lie far higher. Over 8 eV ε₁ often grazes zero, so the plasmon can be many eV wide, and another zero could have counted. Its energy hasn't been tested against measurement."], "values": {"unscreened_plasma_energy_of_free_electrons_eV": 4.71, "least_unscreened_plasma_energy_over_polarisations_eV": 4.47, "polarisation_of_plasmon_and_onset": "none, as they are those of the mean ε", "lowest_plasmon_eV": 10.26, "interband_onset_eV": null, "reflectance_percent": {"450 nm": 46, "550 nm": 38, "633 nm": 48, "650 nm": 51}, "permittivity_at_633_nm": {"ε1": -2.5, "ε2": 10}, "dip_in_reflectance": {"wavelength_nm": 510, "reflectance_percent": 38}, "interband_ε2": {"0.5 eV": 42, "0.75 eV": 46, "1 eV": 40, "1.25 eV": 25, "1.5 eV": 15, "2 eV": 9.8, "3 eV": 18, "5 eV": 8.5}, "plasmonic_quality_−ε1/ε2_at_633_nm": 0.25, "colour_CIELAB": {"L*": 70, "a*": 10, "b*": -5, "C*": 11}, "sunlight_absorbed_by_an_opaque_piece_percent": 41, "daylight_through_a_10_nm_film_percent": 40, "width_of_hyperbolic_range_eV": 0.0, "absorption_of_a_small_sphere_in_water_um2_per_um3": {"400 to 700 nm": 17, "700 to 1350 nm": 6.5}, "mean_interband_ε2_from_800_to_2500_nm": 34}, "structure": {"cell": {"a": 4.852, "c": 6.829}, "sites": [["Sc", "2g", 0, 0.5, 0.2385], ["Mg", "2g", 0, 0.5, 0.7564], ["Au", "1a", 0, 0, 0], ["Cd", "1b", 0.5, 0.5, 0], ["Cd", "1c", 0.5, 0.5, 0.5], ["Cd", "1d", 0, 0, 0.5]], "relaxed_in": "r²SCAN", "starting_structure": "a calculated one from the Open Quantum Materials Database"}, "ground_state": {"method": "r²SCAN", "program": "dft", "energy_above_hull_meV_per_atom": 0, "magnetic_order": "none"}, "notes_on_the_results": {"notes": ["The free electrons' plasma energy is 4.71 eV (4.8 across c and 4.5 along c). The mean ε₁ first rises through zero at 2.12 eV, but with an ε₂ of 9.7 that is too damped to count as a plasmon. The lowest zero that is sharp, or has little loss, is the plasmon at 10.26 eV.", "Up to 8 eV, the mean ε₂ of the transitions between bands has local peaks of 47 at 0.7 eV and 18 at 3.1 eV. It is already over 1 at 0.3 eV, the lowest energy that is looked at, so no onset is given. A clear window, in which it stays under 1 just above the plasmon, is looked for only where the plasmon lies under 5 eV.", "At 633 nm, depending on the polarisation, it reflects 47% across c and 51% along c, a contrast of 3 points by the unrounded values.", "Between 0.5 and 5 eV, a small sphere of it in water absorbs with its most prominent peak at 2.07 eV, where its cross-section for each volume is 21 μm² per μm³ and ε is −0.55 + 9.5i for the polarisation that absorbs most. By 5 eV that cross-section has risen further, to 63. The sphere's plasmon needs ε₁ near −3.5 and a small ε₂."]}, "run_times": {"this_property": ["r²SCAN single point with independent-particle optics (8 atoms, 392 k-points, 196-point k-mesh for the optics, 119 bands, k·p interpolation between the k-points): 39 s on 4 vCPUs (AMD EPYC)."]}}